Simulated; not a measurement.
{"material": "amorphous Ti₀.₆La₀.₄O₁.₃₁N₀.₃₃ on 4H-SiC", "family": "amorphous insulators on GaN and silicon carbide", "design": {"channel": "4H-SiC", "host": "Ti", "guest": "La", "share": 0.4, "nitrogen": 0.2}, "what": "one cell of amorphous Ti₀.₆La₀.₄O₁.₃₁N₀.₃₃", "formula": "La15Ti23N13O49", "method": "Quenched from the melt with the learned potential PET-MAD, which also gave the vibrations, and relaxed with its cell in r²SCAN (our DFT code). The gap with vibrations is from one snapshot, so its difference from the gap at rest is noisy. A gap is at Γ. It passes over one filled level for every 20 anions, and up to as many empty ones that are spread over fewer than ten atoms. The optical permittivity is from r²SCAN in VASP.", "check_against_measurements": {"summary": "Barriers for holes were compared with 18 photoemission values from three groups, mostly of simple oxides on GaN. A change of insulator within one group's values was 0.63 eV off, against 1.03 eV for predicting no change, but among the metal oxides alone it was hardly better than predicting no change. Barriers for electrons failed the same check (1.6 eV off, no better than no change), and oxynitrides, the interface's own dipole and the other properties are unchecked.", "properties": {"barrier for holes": {"bar": "missed, with an error in a change of 0.63 eV, where 0.5 was allowed and predicting no change gives 1.03", "least_change_taken_as_resolved": "0.65 eV"}}, "failed": {"barrier for electrons": "an error in a change of 1.63 eV, against a bar of 0.50 and 1.60 for predicting no change"}}, "known_limit": "Against 12 measured cases on GaN and SiC, ten of this method's conduction edges were within about 0.8 eV, as often high as low. MgO's was about 3 eV too low, and that of an oxide of Al and Ti 1.5 eV too high. So a change in the barrier for electrons between insulators was no better than predicting none.", "caveats": ["By our own rule, a cell is partly crystallised if its cations' strongest Bragg peak is over half a perfect crystal's. Glassy ones have 0.15 to 0.4 of it, and some lie between.", "The hybrid's gaps of these glasses can miss those of real films by about 2 eV either way. Silica's is 9.9 eV against a measured 8.9 (Afanas'ev and Stesmans, 2000), and MgO's barriers on GaN are 2.3 eV for holes and 0.1 for electrons, against a measured 1.2 and 2.8 (Supardan and colleagues, 2019)."], "quench_ps": 14.4, "partly_crystallised": false, "density_g_cm3": 4.983, "optical_permittivity_zz": 5.301, "gap_ev": {"r2scan": 2.887, "hse06": 3.868, "dielectric_dependent_pbe0": 4.106, "dielectric_dependent_pbe0_with_vibrations": 4.071}, "cations": {"La": {"anions_around": 7.6, "median_bond_angstrom": 2.525}, "Ti": {"anions_around": 5.217, "median_bond_angstrom": 1.93}}, "largest_force_left_ev_angstrom": 0.029, "structure_from_learned_potential": {"lattice_angstrom": [[11.12, 0.0, 0.0], [0.0, 11.12, 0.0], [0.0, 0.0, 11.12]], "sites_fractional": [["O", 0.5043, 0.9421, 0.4277], ["La", 0.0412, 0.0873, 0.7731], ["Ti", 0.6513, 0.8686, 0.2856], ["O", 0.4722, 0.4009, 0.1205], ["La", 0.1979, 0.8164, 0.6147], ["N", 0.7157, 0.8607, 0.4594], ["O", 0.7893, 0.7399, 0.6958], ["La", 0.8907, 0.9901, 0.1099], ["O", 0.7671, 0.5806, 0.8698], ["Ti", 0.6954, 0.5753, 0.6909], ["Ti", 0.1524, 0.3812, 0.6687], ["O", 0.0764, 0.0699, 0.983], ["O", 0.5058, 0.8336, 0.9595], ["O", 0.5321, 0.9364, 0.1882], ["N", 0.8564, 0.3632, 0.9278], ["Ti", 0.2662, 0.5202, 0.4517], ["O", 0.2001, 0.5652, 0.0451], ["O", 0.7608, 0.8297, 0.1694], ["Ti", 0.8458, 0.7955, 0.5374], ["O", 0.6646, 0.5764, 0.5288], ["O", 0.9117, 0.434, 0.4428], ["La", 0.5111, 0.7214, 0.4994], ["O", 0.0502, 0.0202, 0.2412], ["O", 0.7312, 0.0399, 0.2931], ["O", 0.3514, 0.9776, 0.8816], ["N", 0.5475, 0.6699, 0.7503], ["O", 0.4372, 0.5178, 0.4038], ["O", 0.0269, 0.2773, 0.1465], ["O", 0.0079, 0.6468, 0.8557], ["Ti", 0.7984, 0.0294, 0.4431], ["Ti", 0.9178, 0.5047, 0.833], ["Ti", 0.2029, 0.8077, 0.2752], ["O", 0.3075, 0.7371, 0.815], ["O", 0.9593, 0.4932, 0.186], ["O", 0.3456, 0.6156, 0.5961], ["O", 0.0398, 0.2806, 0.6199], ["Ti", 0.4221, 0.9417, 0.06], ["O", 0.0041, 0.7311, 0.6148], ["Ti", 0.9407, 0.7844, 0.782], ["O", 0.0874, 0.8717, 0.7896], ["O", 0.1897, 0.9096, 0.4107], ["O", 0.4409, 0.2472, 0.3116], ["O", 0.4092, 0.8762, 0.6309], ["Ti", 0.2588, 0.1723, 0.5822], ["La", 0.6103, 0.4555, 0.9489], ["O", 0.1002, 0.4268, 0.8334], ["Ti", 0.4547, 0.8732, 0.7993], ["Ti", 0.3943, 0.6122, 0.7553], ["La", 0.4087, 0.1805, 0.8781], ["O", 0.3722, 0.4707, 0.8518], ["Ti", 0.9791, 0.5665, 0.5364], ["Ti", 0.2279, 0.443, 0.9376], ["O", 0.1333, 0.5362, 0.6054], ["La", 0.3582, 0.05, 0.3217], ["N", 0.0859, 0.727, 0.1885], ["N", 0.9237, 0.147, 0.4332], ["Ti", 0.7665, 0.2029, 0.927], ["Ti", 0.5239, 0.011, 0.5795], ["N", 0.4217, 0.1414, 0.5677], ["N", 0.8824, 0.4997, 0.6718], ["O", 0.1786, 0.0337, 0.6339], ["N", 0.5764, 0.9805, 0.7503], ["Ti", 0.745, 0.0281, 0.7412], ["La", 0.6998, 0.764, 0.9679], ["O", 0.9077, 0.8376, 0.9386], ["O", 0.6337, 0.4196, 0.7088], ["La", 0.1502, 0.7779, 0.9771], ["O", 0.2996, 0.698, 0.3525], ["Ti", 0.1058, 0.5637, 0.2101], ["La", 0.7597, 0.5376, 0.3228], ["Ti", 0.8791, 0.3536, 0.0921], ["La", 0.5039, 0.3559, 0.5099], ["La", 0.8165, 0.3049, 0.5772], ["La", 0.0751, 0.3168, 0.36], ["O", 0.1831, 0.1456, 0.4319], ["N", 0.2533, 0.447, 0.2594], ["N", 0.2939, 0.8718, 0.1451], ["O", 0.1036, 0.5512, 0.3883], ["La", 0.4321, 0.6055, 0.1954], ["O", 0.6759, 0.3379, 0.3966], ["N", 0.265, 0.362, 0.526], ["Ti", 0.34, 0.3241, 0.1895], ["N", 0.255, 0.2968, 0.0117], ["N", 0.8114, 0.1918, 0.087], ["O", 0.7312, 0.4102, 0.1508], ["O", 0.5902, 0.7093, 0.3042], ["La", 0.6314, 0.2302, 0.2112], ["O", 0.8775, 0.9456, 0.6936], ["O", 0.8794, 0.6663, 0.438], ["O", 0.6911, 0.0923, 0.5672], ["O", 0.4228, 0.107, 0.074], ["Ti", 0.0519, 0.0308, 0.4008], ["O", 0.7602, 0.0274, 0.9101], ["O", 0.2329, 0.1865, 0.2165], ["Ti", 0.1417, 0.1863, 0.0821], ["O", 0.9401, 0.9182, 0.4591], ["O", 0.2426, 0.2431, 0.7408], ["O", 0.591, 0.6197, 0.0633], ["O", 0.8232, 0.1783, 0.7562], ["O", 0.6074, 0.2412, 0.9378]]}, "structure_after_r2scan": {"lattice_angstrom": [[11.264, -0.235, -0.056], [-0.235, 11.349, 0.001], [-0.056, 0.001, 10.824]], "sites_fractional": [["O", 0.5085, 0.9529, 0.4286], ["La", 0.0424, 0.0839, 0.77], ["Ti", 0.6446, 0.8807, 0.2795], ["O", 0.4537, 0.4064, 0.095], ["La", 0.2005, 0.8158, 0.6143], ["N", 0.72, 0.8522, 0.448], ["O", 0.7908, 0.7316, 0.6871], ["La", 0.8857, 0.9877, 0.1028], ["O", 0.7723, 0.5773, 0.8679], ["Ti", 0.6981, 0.5643, 0.6851], ["Ti", 0.1587, 0.3844, 0.6727], ["O", 0.0665, 0.0761, 0.9817], ["O", 0.5005, 0.8391, 0.9697], ["O", 0.5393, 0.9819, 0.1892], ["N", 0.8488, 0.3608, 0.9255], ["Ti", 0.276, 0.5209, 0.4456], ["O", 0.2043, 0.5706, 0.0467], ["O", 0.7414, 0.84, 0.1551], ["Ti", 0.8485, 0.7866, 0.5248], ["O", 0.6603, 0.5734, 0.5201], ["O", 0.9123, 0.4302, 0.4383], ["La", 0.5154, 0.7242, 0.4993], ["O", 0.0529, 0.0428, 0.2331], ["O", 0.7434, 0.0414, 0.2949], ["O", 0.3656, 0.9946, 0.885], ["N", 0.5502, 0.6413, 0.7548], ["O", 0.4409, 0.5247, 0.3997], ["O", 0.0231, 0.2815, 0.1553], ["O", 0.0103, 0.6461, 0.8554], ["Ti", 0.8073, 0.021, 0.4473], ["Ti", 0.9176, 0.5031, 0.8333], ["Ti", 0.2127, 0.8056, 0.2803], ["O", 0.3174, 0.7433, 0.8207], ["O", 0.9592, 0.4961, 0.1733], ["O", 0.3429, 0.6268, 0.5956], ["O", 0.042, 0.2919, 0.6145], ["Ti", 0.4243, 0.9554, 0.0646], ["O", 0.0059, 0.7286, 0.6063], ["Ti", 0.9411, 0.7782, 0.7793], ["O", 0.0867, 0.8682, 0.7917], ["O", 0.1893, 0.9134, 0.4071], ["O", 0.4447, 0.2588, 0.3093], ["O", 0.4075, 0.8811, 0.6325], ["Ti", 0.2663, 0.1693, 0.5945], ["La", 0.622, 0.4487, 0.9536], ["O", 0.0887, 0.423, 0.8415], ["Ti", 0.4481, 0.8819, 0.8068], ["Ti", 0.3901, 0.6119, 0.7572], ["La", 0.3955, 0.2037, 0.8988], ["O", 0.3437, 0.4656, 0.8343], ["Ti", 0.9833, 0.5636, 0.5336], ["Ti", 0.2165, 0.4415, 0.9436], ["O", 0.128, 0.5343, 0.6176], ["La", 0.356, 0.0622, 0.3242], ["N", 0.0936, 0.7255, 0.1905], ["N", 0.9336, 0.137, 0.4473], ["Ti", 0.7641, 0.1964, 0.924], ["Ti", 0.5249, 0.0129, 0.5832], ["N", 0.4278, 0.145, 0.5789], ["N", 0.8791, 0.5003, 0.6685], ["O", 0.1893, 0.0289, 0.6415], ["N", 0.5909, 0.9547, 0.7463], ["Ti", 0.7508, 0.0172, 0.7363], ["La", 0.6901, 0.7604, 0.949], ["O", 0.8981, 0.8293, 0.933], ["O", 0.6415, 0.4081, 0.6999], ["La", 0.1526, 0.7722, 0.9767], ["O", 0.3016, 0.6988, 0.3584], ["Ti", 0.1052, 0.5638, 0.21], ["La", 0.7606, 0.5229, 0.3217], ["Ti", 0.8773, 0.3491, 0.093], ["La", 0.5083, 0.3611, 0.5071], ["La", 0.8179, 0.2992, 0.5799], ["La", 0.0821, 0.3145, 0.3733], ["O", 0.1858, 0.1441, 0.4431], ["N", 0.2548, 0.4531, 0.2614], ["N", 0.3025, 0.8755, 0.1496], ["O", 0.1067, 0.5466, 0.3903], ["La", 0.4277, 0.6116, 0.1806], ["O", 0.679, 0.3289, 0.4003], ["N", 0.2711, 0.3703, 0.5315], ["Ti", 0.3367, 0.3311, 0.1912], ["N", 0.2385, 0.2979, 0.0199], ["N", 0.8135, 0.1879, 0.0866], ["O", 0.7287, 0.3963, 0.1503], ["O", 0.5586, 0.7385, 0.2914], ["La", 0.6304, 0.2097, 0.2096], ["O", 0.8791, 0.9385, 0.6851], ["O", 0.8826, 0.6579, 0.4282], ["O", 0.6965, 0.0829, 0.5694], ["O", 0.401, 0.1188, 0.0888], ["Ti", 0.0541, 0.0315, 0.3991], ["O", 0.7635, 0.023, 0.9119], ["O", 0.2283, 0.2009, 0.2324], ["Ti", 0.1286, 0.1836, 0.0982], ["O", 0.9424, 0.9116, 0.4434], ["O", 0.2343, 0.239, 0.7493], ["O", 0.6008, 0.6138, 0.0674], ["O", 0.8325, 0.1692, 0.7566], ["O", 0.6078, 0.2321, 0.9452]]}, "run_times": ["r²SCAN and HSE06 on the channel's crystal in our DFT code (8 atoms): 8 s on 16 vCPUs (Intel Xeon).", "melt, quench and vibrations of the glass with PET-MAD, 6 runs (100 atoms): 874 to 1,607 s each on 4 vCPUs (Intel Xeon).", "r²SCAN relaxation of the glass in our DFT code, 6 runs (100 atoms): 153 to 764 s each on 16 vCPUs (AMD EPYC, Intel Xeon).", "levels of the glass in our DFT code, once with HSE06 and twice with dielectric-dependent PBE0, 6 runs (100 atoms): 286 to 585 s each on 16 vCPUs (AMD EPYC, Intel Xeon).", "melt and quench of the insulator on the channel with PET-MAD, 10 runs (271 atoms): 593 to 1,262 s each on 16 vCPUs (AMD EPYC, Intel Xeon).", "r²SCAN relaxation of the stack in our DFT code, 10 runs (367 atoms): 201 to 1,029 s each on 16 vCPUs (AMD EPYC, Intel Xeon)."]}